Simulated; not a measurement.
{"formula": "La3Ir3Sb4", "space_group": "I-43d", "property": "optical response and colour of a metal", "method": {"name": "r²SCAN", "program": "dft", "known_error": "In our tests on 21 metals, its reflectance near 633 nm missed the measured one by 4 percentage points in the median, but by 19 to 28 in copper, TiN and AuAl₂, and in an earlier test by 38 in VN."}, "notes": ["The spectrum is that of independent particles, without local fields or spin–orbit coupling. The free electrons' damping isn't calculated, but taken as 0.1 eV. The transitions between bands are smeared by 0.1 eV, and their lifetimes, which would smooth peaks and dips, are left out.", "A reflectance is a flat surface's at normal incidence, and the colour is that of its mirror reflection in daylight. They and ε are means over polarisations. The film is free-standing and has that mean ε, and the sunlight is AM1.5G. The sphere is far smaller than the wavelength, and a value for a range is a mean over photon energy. The dip is the lowest clear local minimum from 390 to 750 nm, and its place is only rough.", "r²SCAN misplaces the f levels of La, so the transitions from or to them are unreliable.", "The lowest plasmon is taken as the first energy at which ε₁ rises through zero with an ε₂ under 2, or under 5 if that zero is sharp. The strongest peak of energy loss can lie far higher. Over 8 eV ε₁ often grazes zero, so the plasmon can be many eV wide, and another zero could have counted. Its energy hasn't been tested against measurement."], "structure": {"cell": {"a": 9.978}, "sites": [["La", "12a", 0.375, 0, 0.25], ["Ir", "12b", 0.875, 0, 0.25], ["Sb", "16c", 0.0759, 0.0759, 0.0759]], "relaxed_in": "r²SCAN", "starting_structure": "a calculated one from the Alexandria database"}, "values": {"unscreened_plasma_energy_of_free_electrons_eV": 1.31, "lowest_plasmon_eV": 14.24, "interband_onset_eV": null, "reflectance_percent": {"450 nm": 40, "550 nm": 42, "633 nm": 36, "650 nm": 38}, "permittivity_at_633_nm": {"ε1": 3.5, "ε2": 9.3}, "dip_in_reflectance": {"wavelength_nm": 610, "reflectance_percent": 33}, "interband_ε2": {"0.5 eV": 65, "0.75 eV": 46, "1 eV": 19, "1.25 eV": 19, "1.5 eV": 17, "2 eV": 8.6, "3 eV": 12, "5 eV": 11}, "colour_CIELAB": {"L*": 69, "a*": -6, "b*": -1, "C*": 6}, "sunlight_absorbed_by_an_opaque_piece_percent": 52, "daylight_through_a_10_nm_film_percent": 35, "absorption_of_a_small_sphere_in_water_um2_per_um3": {"400 to 700 nm": 14, "700 to 1350 nm": 8.1}, "mean_interband_ε2_from_800_to_2500_nm": 29}, "ground_state": {"method": "r²SCAN", "program": "dft", "energy_above_hull_meV_per_atom": 113, "magnetic_order": "none"}, "notes_on_the_results": {"notes": ["The mean ε₁ first rises through zero at 1.14 eV, but with an ε₂ of 18 that is too damped to count as a plasmon. The lowest zero that is sharp, or has little loss, is the plasmon at 14.24 eV.", "Up to 8 eV, the mean ε₂ of the transitions between bands has a local peak of 13 at 2.4 eV. It is already over 1 at 0.3 eV, the lowest energy that is looked at, so no onset is given. A clear window, in which it stays under 1 just above the plasmon, is looked for only where the plasmon lies under 5 eV.", "Between 0.5 and 5 eV, a small sphere of it in water absorbs with its most prominent peak at 1.92 eV, where its cross-section for each volume is 15 μm² per μm³ and ε is 2.8 + 10i. By 5 eV that cross-section has risen further, to 42. The sphere's plasmon needs ε₁ near −3.5 and a small ε₂."]}, "run_times": {"this_property": ["r²SCAN single point with independent-particle optics (20 atoms, 5×5×5 k-mesh, 384 bands, k·p interpolation between the k-points): 4.8 min on 4 vCPUs (Intel Xeon)."]}}